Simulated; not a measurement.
{"material": "amorphous SiO₂/largely crystalline HfO₂ with an oxide layer of Te, at 10.9×10¹⁴ cations/cm²", "family": "thinner and thicker dipole layers between amorphous silica and largely crystalline hafnia", "design": {"dopant": "Te", "codopant": null, "share": 50, "cations": 12}, "added_cations_1e14_per_cm2": {"Te": 10.88}, "method": "Learned potentials made this structure. NEP89 quenched the two films, and PET-MAD relaxed them, and then, with every mass set to 25 u, melted the middle of the stack at 5000 K, held it at 3200 K for 4.5 ps, cooled it to 1400 K in 9 ps and then to 100 K, and relaxed it. r²SCAN at 500 eV (PAW, Γ point, dipole correction) then relaxed it for up to 12 steps, towards 0.12 eV/Å. Atoms tagged 0 stayed where the potentials put them, and those tagged 2 moved as one body. The undoped stacks' and crystalline oxides' values were calculated beforehand in the DFT code, with the same PAW files. A threshold shift is the vacuum step of a blank, which is the same stack with a layer of HfO₂, less this stack's. The blank's layer has as many cations as this one. What HSE06 adds to the blank is taken from a blank with eight. No cell was tested for whether bonds still join the silica to the hafnia.", "check_against_measurements": "At this dose the method failed its check. With La, Al and Y, mean shifts from the blank were 0.37 V off, where predicting no shift gives 0.29, though the three came out in the measured order. From the stack with no layer, which wasn't the check's zero, they were 0.20 V off. The measured values were interpolated or scaled from other doses, and the other elements and quantities are unchecked at this one. No measured shift was compared for Te.", "limits": "There is no silicon channel, gate metal or fixed charge, and the layer was put at the interface by hand. The potentials have no explicit long-range electrostatics. PET-MAD's energies favour large dipoles more than r²SCAN's do, so it probably exaggerates differences between layers. The slab's free faces can set its gap. The melt's height is fixed by an assumed volume for each oxide, which the added thickness mostly repeats.", "note": "This is one small glass. Its step scatters from glass to glass by 0.6 to 1.2 V, depending on the layer, so only the mean of many is a prediction. A state's shares are as the DFT code divides it among the atoms, and another division would give other shares.", "zero_of_the_shifts": "The blank only adds HfO₂ to HfO₂, which should shift nothing, yet its vacuum step lies 0.41 ± 0.05 V from that of the stack with no layer, for an unknown cause. So the zero of these shifts is unsure by about that much, and those from the blank were mostly more negative than the measured ones.", "threshold_shift_of_all_cells_V": {"mean": -0.941, "standard_error": 0.08, "cells": 128, "mean_from_the_stack_with_no_layer": -0.531}, "r2SCAN": {"vacuum_step_hafnia_less_silica_eV": -1.272, "slab_gap_eV": 3.534, "highest_filled_state_shares": {"Si": 0.0, "O": 0.94, "Hf": 0.05, "Te": 0.01}, "lowest_empty_state_shares": {"Si": 0.0, "O": 0.44, "Hf": 0.03, "Te": 0.53}, "threshold_shift_V": -0.231, "largest_force_left_eV_per_angstrom": 0.082, "dopants": {"Te": {"effective_coordination_number": 3.21, "oxygen_bond_angstrom": 1.918, "share_of_its_oxygens_on_Si": 0.36, "share_of_its_oxygens_on_Hf": 0.27}}, "Si_O_Si_bridges": 42, "oxygens_on_one_Si": 12, "O_O_bonds": 0}, "structure_from_the_learned_potentials": {"cell_angstrom": [10.5, 10.5, 32.0], "elements": "Si O O Si O O Si O O O O O O O O O O O Si Si O Si O O O O Si Si O O Si O O Si Si O Si O Si Si O O O O Si Si O O O O O O O Si Si O O O Si Si Si O O Si O O O Si O O O Si O O O O Hf O O O O Hf O O O O Hf O O O O O O Hf O Hf O O Hf O O O O Hf Hf Hf Hf Hf O Hf Hf Hf Hf O Hf Hf Hf O Hf O O O O Hf O Hf O O O O O O O O O O Hf O O Hf O Hf O O Te O Te O O O Te O O Te Te Te O O O O O O Te O O O Te O O O Te Te Te Te O O O O O O", "tags": "001001101000110110010000100110111011001001111000011011011100100101110101111211211112112222121222212212221121211121221122111221112212122211222112111111111111111111111111111111111111", "positions_angstrom": [[9.808, 4.388, 6.129], [6.827, 3.411, 7.923], [0.977, 6.988, 11.389], [0.954, 9.727, 6.576], [6.502, 7.398, 5.58], [4.731, 6.575, 10.032], [2.867, 4.442, 9.21], [2.878, 5.903, 8.485], [9.081, 7.762, 9.813], [0.759, 0.532, 5.59], [5.803, 4.938, 6.132], [9.678, 7.114, 7.584], [2.626, 4.878, 10.777], [3.06, 8.693, 19.231], [9.866, 4.404, 7.743], [3.38, 8.536, 9.196], [10.342, 1.779, 11.852], [4.779, 7.23, 7.417], [6.358, 0.833, 6.564], [9.112, 1.708, 10.806], [8.28, 4.0, 5.734], [10.03, 7.358, 6.021], [0.396, 3.266, 5.636], [7.738, 0.859, 7.463], [6.298, 4.558, 10.312], [0.888, 8.255, 5.895], [6.811, 3.658, 6.326], [10.45, 8.128, 10.699], [3.132, 9.768, 11.471], [4.859, 0.7, 7.28], [10.442, 3.901, 9.122], [10.081, 8.008, 14.382], [8.964, 7.809, 16.923], [3.263, 0.778, 7.714], [5.832, 3.437, 9.212], [5.049, 1.25, 12.298], [3.914, 7.117, 8.76], [10.159, 9.804, 7.598], [6.211, 1.088, 11.173], [6.037, 6.415, 6.775], [4.265, 3.652, 8.741], [0.926, 4.218, 12.477], [5.879, 1.95, 9.854], [1.54, 3.524, 8.901], [5.818, 5.955, 11.007], [0.844, 1.93, 6.441], [7.196, 6.24, 7.934], [6.655, 10.052, 5.583], [10.175, 5.834, 5.454], [9.546, 0.053, 14.015], [0.026, 5.151, 10.12], [2.39, 1.992, 7.004], [1.002, 9.16, 9.949], [10.498, 9.321, 13.467], [7.415, 8.677, 5.977], [9.924, 9.007, 11.974], [9.318, 2.983, 9.848], [2.967, 0.63, 9.319], [9.21, 0.554, 8.11], [8.287, 7.394, 8.352], [0.934, 2.6, 12.737], [6.299, 2.237, 5.719], [8.869, 8.301, 5.333], [2.544, 9.669, 9.953], [10.222, 1.77, 7.641], [0.627, 4.153, 16.87], [1.546, 9.724, 13.623], [5.968, 5.675, 14.006], [7.6, 8.695, 7.62], [9.113, 0.474, 9.73], [2.43, 9.941, 7.244], [1.12, 5.35, 11.279], [0.712, 2.34, 14.312], [2.859, 5.018, 17.927], [6.226, 5.37, 22.993], [6.268, 8.961, 26.656], [4.433, 6.538, 22.558], [0.944, 8.097, 20.991], [2.769, 8.964, 26.658], [5.195, 2.744, 21.401], [6.031, 7.998, 22.479], [9.797, 9.289, 21.22], [5.208, 8.72, 13.142], [4.514, 6.558, 24.653], [0.817, 5.265, 20.922], [2.088, 6.502, 15.66], [4.512, 2.56, 26.23], [9.766, 6.522, 26.614], [1.016, 9.283, 24.844], [2.766, 3.709, 26.667], [9.779, 9.163, 19.117], [6.263, 1.268, 26.6], [8.024, 8.289, 21.004], [2.766, 10.398, 25.124], [1.008, 1.312, 24.645], [6.268, 10.399, 25.127], [4.512, 1.308, 24.644], [9.758, 7.858, 22.742], [9.767, 10.402, 25.13], [9.768, 8.966, 26.662], [9.77, 5.384, 23.031], [4.517, 9.281, 24.838], [8.016, 1.312, 24.648], [4.518, 7.814, 26.234], [1.15, 1.42, 22.547], [8.177, 1.419, 22.515], [1.013, 2.56, 26.234], [1.055, 6.647, 22.46], [6.261, 3.709, 26.657], [2.6, 9.359, 21.089], [7.92, 6.934, 22.541], [9.488, 4.28, 21.368], [8.019, 7.815, 26.235], [6.334, 0.376, 22.917], [6.264, 5.149, 25.133], [2.765, 5.15, 25.14], [6.37, 9.514, 21.15], [7.745, 3.196, 21.77], [1.017, 7.816, 26.239], [9.764, 1.27, 26.605], [6.753, 4.054, 19.118], [2.701, 0.003, 23.007], [8.034, 0.276, 20.906], [9.766, 5.152, 25.141], [8.019, 6.56, 24.652], [6.181, 4.377, 21.052], [9.759, 0.087, 22.963], [8.665, 2.859, 14.616], [8.017, 4.035, 24.847], [8.02, 9.283, 24.842], [2.705, 2.52, 22.384], [2.766, 6.521, 26.611], [4.741, 6.085, 15.031], [2.762, 1.267, 26.595], [1.015, 4.036, 24.852], [6.269, 6.519, 26.605], [1.014, 4.782, 18.912], [1.042, 0.182, 20.932], [4.511, 4.032, 24.842], [8.014, 2.563, 26.234], [9.763, 3.711, 26.667], [4.35, 1.392, 22.495], [2.737, 5.469, 23.052], [1.012, 6.563, 24.657], [7.897, 6.797, 18.187], [2.961, 7.878, 22.36], [3.488, 7.562, 15.065], [6.364, 9.978, 10.865], [6.886, 7.194, 11.148], [6.288, 7.028, 17.322], [2.417, 1.418, 18.395], [6.507, 4.215, 14.297], [2.393, 1.908, 12.347], [0.212, 8.403, 17.721], [6.845, 8.735, 12.314], [3.337, 0.351, 12.978], [7.198, 6.778, 14.175], [4.02, 8.372, 16.722], [1.039, 0.472, 17.653], [9.561, 4.126, 19.3], [0.433, 6.689, 18.461], [1.564, 2.842, 19.292], [2.403, 4.256, 16.247], [8.308, 5.184, 17.129], [7.87, 0.899, 15.903], [7.706, 1.622, 11.645], [4.48, 7.565, 18.527], [9.238, 5.947, 12.516], [10.043, 2.548, 22.223], [7.974, 5.636, 21.038], [9.749, 1.389, 15.383], [6.796, 2.352, 15.014], [8.08, 3.454, 17.968], [9.158, 6.272, 14.274], [4.812, 5.834, 20.743], [2.945, 2.41, 16.796], [6.497, 3.126, 16.711], [5.314, 5.69, 12.518], [4.448, 10.39, 21.087], [5.772, 8.686, 19.365]]}, "structure_after_r2SCAN": {"cell_angstrom": [10.5, 10.5, 32.0], "elements": "Si O O Si O O Si O O O O O O O O O O O Si Si O Si O O O O Si Si O O Si O O Si Si O Si O Si Si O O O O Si Si O O O O O O O Si Si O O O Si Si Si O O Si O O O Si O O O Si O O O O Hf O O O O Hf O O O O Hf O O O O O O Hf O Hf O O Hf O O O O Hf Hf Hf Hf Hf O Hf Hf Hf Hf O Hf Hf Hf O Hf O O O O Hf O Hf O O O O O O O O O O Hf O O Hf O Hf O O Te O Te O O O Te O O Te Te Te O O O O O O Te O O O Te O O O Te Te Te Te O O O O O O", "tags": "001001101000110110010000100110111011001001111000011011011100100101110101111211211112112222121222212212221121211121221122111221112212122211222112111111111111111111111111111111111111", "positions_angstrom": [[9.808, 4.388, 6.129], [6.827, 3.411, 7.923], [0.963, 6.957, 11.388], [0.954, 9.727, 6.576], [6.502, 7.398, 5.58], [4.718, 6.57, 10.045], [2.865, 4.441, 9.211], [2.878, 5.903, 8.485], [9.072, 7.741, 9.814], [0.759, 0.532, 5.59], [5.803, 4.938, 6.132], [9.678, 7.114, 7.584], [2.62, 4.864, 10.778], [2.894, 8.154, 19.465], [9.866, 4.404, 7.743], [3.377, 8.536, 9.186], [10.326, 1.766, 11.856], [4.779, 7.23, 7.417], [6.358, 0.833, 6.564], [9.096, 1.698, 10.81], [8.28, 4.0, 5.734], [10.03, 7.358, 6.021], [0.396, 3.266, 5.636], [7.738, 0.859, 7.463], [6.297, 4.563, 10.302], [0.888, 8.255, 5.895], [6.811, 3.658, 6.326], [10.44, 8.102, 10.705], [3.094, 9.756, 11.462], [4.859, 0.7, 7.28], [10.436, 3.886, 9.121], [10.027, 8.017, 14.434], [8.847, 7.471, 17.112], [3.263, 0.778, 7.714], [5.831, 3.436, 9.212], [5.031, 1.208, 12.295], [3.914, 7.117, 8.76], [10.159, 9.804, 7.598], [6.184, 1.067, 11.16], [6.037, 6.415, 6.775], [4.265, 3.652, 8.741], [0.93, 4.183, 12.482], [5.865, 1.95, 9.85], [1.537, 3.522, 8.898], [5.819, 5.954, 11.014], [0.844, 1.93, 6.441], [7.196, 6.24, 7.934], [6.655, 10.052, 5.583], [10.175, 5.834, 5.454], [9.526, 0.052, 13.98], [0.012, 5.122, 10.136], [2.39, 1.992, 7.004], [0.987, 9.136, 9.944], [10.474, 9.299, 13.479], [7.415, 8.677, 5.977], [9.912, 8.966, 11.985], [9.306, 2.969, 9.841], [2.954, 0.621, 9.314], [9.21, 0.554, 8.11], [8.287, 7.394, 8.352], [0.928, 2.568, 12.75], [6.299, 2.237, 5.719], [8.869, 8.301, 5.333], [2.526, 9.657, 9.945], [10.222, 1.77, 7.641], [0.439, 3.742, 16.988], [1.524, 9.7, 13.623], [5.994, 5.746, 14.03], [7.6, 8.695, 7.62], [9.111, 0.466, 9.73], [2.43, 9.941, 7.244], [1.111, 5.32, 11.291], [0.723, 2.289, 14.326], [2.644, 4.56, 18.105], [6.042, 4.797, 23.205], [6.074, 8.392, 26.881], [4.246, 5.968, 22.782], [0.763, 7.555, 21.234], [2.576, 8.395, 26.883], [5.035, 2.201, 21.672], [5.839, 7.435, 22.71], [9.611, 8.738, 21.47], [5.134, 8.675, 13.077], [4.32, 5.989, 24.879], [0.628, 4.748, 21.098], [2.076, 6.267, 15.769], [4.319, 1.992, 26.455], [9.572, 5.953, 26.84], [0.822, 8.714, 25.07], [2.572, 3.14, 26.893], [9.638, 8.678, 19.355], [6.07, 0.699, 26.826], [7.84, 7.745, 21.25], [2.573, 9.829, 25.35], [0.814, 0.744, 24.87], [6.074, 9.83, 25.353], [4.318, 0.739, 24.869], [9.571, 7.294, 22.975], [9.574, 9.833, 25.356], [9.574, 8.397, 26.888], [9.591, 4.809, 23.236], [4.323, 8.712, 25.064], [7.823, 0.743, 24.874], [4.324, 7.246, 26.46], [0.957, 0.863, 22.774], [7.991, 0.882, 22.737], [0.82, 1.991, 26.46], [0.875, 6.084, 22.682], [6.067, 3.14, 26.883], [2.419, 8.814, 21.333], [7.73, 6.368, 22.766], [9.302, 3.726, 21.561], [7.825, 7.246, 26.46], [6.148, -0.188, 23.152], [6.07, 4.58, 25.359], [2.571, 4.581, 25.365], [6.183, 8.97, 21.409], [7.576, 2.64, 21.937], [0.823, 7.248, 26.465], [9.57, 0.701, 26.83], [6.53, 3.528, 19.277], [2.506, -0.563, 23.233], [7.837, -0.27, 21.15], [9.572, 4.583, 25.366], [7.826, 5.992, 24.878], [6.0, 3.831, 21.242], [9.568, -0.465, 23.189], [8.72, 2.858, 14.61], [7.823, 3.466, 25.073], [7.826, 8.714, 25.068], [2.513, 1.95, 22.584], [2.573, 5.952, 26.836], [4.737, 6.052, 15.04], [2.568, 0.698, 26.821], [0.822, 3.467, 25.078], [6.076, 5.95, 26.83], [0.806, 4.313, 19.101], [0.872, -0.36, 21.153], [4.318, 3.463, 25.068], [7.82, 1.994, 26.46], [9.57, 3.142, 26.892], [4.162, 0.843, 22.727], [2.541, 4.905, 23.274], [0.818, 5.994, 24.882], [7.753, 6.468, 18.37], [2.786, 7.314, 22.578], [3.406, 7.411, 15.269], [6.332, 9.963, 10.833], [6.875, 7.2, 11.154], [6.174, 6.674, 17.467], [2.213, 0.964, 18.512], [6.744, 4.395, 14.409], [2.379, 1.865, 12.356], [0.083, 7.965, 17.951], [6.783, 8.747, 12.304], [3.308, 0.302, 12.978], [7.174, 6.918, 14.15], [3.942, 8.082, 16.99], [0.839, 0.018, 17.79], [9.372, 3.606, 19.478], [0.228, 6.226, 18.633], [1.355, 2.361, 19.414], [2.218, 3.822, 16.422], [8.207, 4.85, 17.399], [7.807, 0.913, 15.793], [7.683, 1.605, 11.634], [4.326, 7.115, 18.693], [9.25, 5.942, 12.588], [9.857, 1.996, 22.432], [7.789, 5.089, 21.242], [9.712, 1.348, 15.37], [6.825, 2.44, 14.934], [7.873, 3.086, 18.095], [9.093, 6.293, 14.324], [4.622, 5.274, 20.967], [2.707, 1.977, 16.913], [6.394, 3.031, 16.673], [5.358, 5.646, 12.534], [4.262, 9.854, 21.318], [5.606, 8.164, 19.598]]}, "run_times": ["melt and quench of 2 cells with the learned potential PET-MAD, 64 runs (180 atoms): 2,871 to 10,060 s each on 4 vCPUs (AMD EPYC, Intel Xeon).", "r²SCAN relaxation, 128 runs (180 atoms): 181 to 1,734 s each on 16 vCPUs (AMD EPYC, Intel Xeon).", "HSE06 single point, 4 runs (180 atoms): 1,315 to 2,470 s each on 16 vCPUs (Intel Xeon)."]}